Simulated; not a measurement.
{"formula": "Sr2SnO2S2", "space_group": "C2/m", "property": "dielectric response", "method": {"name": "r²SCAN perturbation theory, at 0 K", "program": "dft", "known_error": "In our tests against measurements, in r²SCAN, electronic permittivities of main-group and closed-shell compounds were typically 4% too high (65 crystals), and static ones under 20 were 4% off (85, mostly measured at room temperature)."}, "notes": ["The indices and the reflectance, at normal incidence, hold well below the gap and above the vibrations, and the polarisability is by Clausius and Mossotti's relation. A single permittivity is a mean over directions, and the single index and the reflectance follow from the mean electronic permittivity. The principal indices are listed lowest first, and the birefringence is their spread.", "Tensors have x along a and y in the plane of a and b, and a Born tensor is that of the atom at its site's listed position, with a row for each direction of the field.", "The listed frequencies are harmonic, at Γ and transverse, with each degenerate set given once. Stability away from Γ wasn't calculated.", "The values leave out spin–orbit coupling.", "The remaining notes are on the crystal's structure and ground state.", "The gap in r²SCAN is typically 20 to 30% too narrow, by our tests."], "caution": "Some of these results are doubtful; see the notes after them.", "structure": {"cell": {"a": 12.135, "b": 3.831, "c": 7.023, "beta": 121.19}, "sites": [["Sr", "4i", 0.1881, 0, 0.7279], ["Sn", "2a", 0, 0, 0], ["O", "4i", 0.1811, 0, 0.075], ["S", "4i", 0.4455, 0, 0.7004]], "relaxed_in": "r²SCAN", "starting_structure": "a calculated one from the Alexandria database"}, "values": {"static_permittivity": 17.4, "electronic_permittivity": 4.69, "ionic_permittivity": 12.7, "refractive_index": 2.17, "principal_refractive_indices": [2.039, 2.162, 2.288], "birefringence": 0.249, "reflectance_below_the_gap": 0.136, "electronic_polarisability_Å3_per_formula_unit": 18.4, "static_permittivity_tensor": [[11.6, 0, -1.6], [0, 28.7, 0], [-1.6, 0, 11.9]], "electronic_permittivity_tensor": [[4.21, 0, -0.16], [0, 5.23, 0], [-0.16, 0, 4.62]], "born_charges_e": [{"site": "Sr", "mean": 2.62, "tensor": [[2.68, 0, 0], [0, 2.57, 0], [-0.04, 0, 2.63]]}, {"site": "Sn", "mean": 4.06, "tensor": [[2.89, 0, -0.25], [0, 5.45, 0], [-0.11, 0, 3.85]]}, {"site": "O", "mean": -2.37, "tensor": [[-2.56, 0, -0.15], [0, -2.4, 0], [-0.17, 0, -2.14]]}, {"site": "S", "mean": -2.29, "tensor": [[-1.56, 0, 0.28], [0, -2.89, 0], [0.26, 0, -2.41]]}], "infrared_active_frequencies_cm-1": [82, 138, 149, 163, 221, 225, 347, 362, 609], "permittivity_that_each_adds": [3.05, 1.9, 0.89, 4.29, 0.25, 1.18, 0.49, 0.42, 0.28], "other_optical_frequencies_cm-1": [105, 109, 151, 159, 169, 268, 333, 355, 594], "highest_polar_longitudinal_frequency_cm-1": 672}, "ground_state": {"method": "r²SCAN", "program": "dft", "energy_above_hull_meV_per_atom": 65, "magnetic_order": "none"}, "notes_on_the_results": {"notes": ["The k-mesh may be coarse for the vibrations. It wasn't refined further, since a small error in their forces would change the static permittivity by under 4%.", "Of the 12.7 that the ions add to the mean permittivity, 4.29 comes from the vibration at 163 cm⁻¹ (kinetic energy 76% S and 19% Sr), 3.05 from that at 82 cm⁻¹ (67% Sn and 29% Sr) and 1.90 from that at 138 cm⁻¹ (47% Sr, 40% S and 12% Sn). The polar vibrations' mean frequency, weighted by what each adds and taken over inverse squares, is 126 cm⁻¹.", "The lowest optical vibration's kinetic energy is 67% Sn and 29% Sr, and the highest one's 84% O and 16% Sn.", "The structure's symmetry forbids piezoelectricity."]}, "run_times": {"this_property": ["r²SCAN DFPT Γ-point phonons, permittivity and Born charges with their ground state (7 atoms, 72 k-points, further k-points of its own for the field's response): 18 s on 16 vCPUs (AMD EPYC)."]}}